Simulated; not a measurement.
{"formula": "Bi2SiO5", "space_group": "Cmc2_1", "property": "point defect", "of": {"defect": "F on O's site", "site": ["O", "8b", 0.2512, 0.4864, 0.2248]}, "method": {"name": "HSE06 supercell at one k-point, with the atoms held where r²SCAN left them after a search in PBEsol, and corrected for its size", "program": "VASP 6.6.1, with our DFT code for the band gap and the permittivities, and pydefect 0.10.1 for the correction", "known_error": "Twenty donors' levels were 0.13 eV from measured ones on average, but the eight deeper than 0.1 eV were 0.3 off and the worst 1.2."}, "notes": ["Charges from +1 to −1 were calculated, in a supercell of 64 atoms whose images lie 9.7 Å apart. There, at one mean-value k-point, away from Γ, VASP relaxed twelve defect structures with PBEsol, and then, with r²SCAN, the best at each charge that the defect held. A relaxation stops, often at its first step in the second functional, once it is predicted to gain under 4 meV more in the first or 8 meV in the second, and that gain is counted. One that runs out of steps may have up to 50 meV left. The size correction (after Kumagai and Oba) uses a static permittivity of 16 to 46 by axis. Of three sites it is on the one that is lowest at a charge of +1, by 0.33 and 1.76 eV in PBEsol. Its other charges were started only there, and on another site its levels may differ.", "Only the nearest neighbours are listed, so longer bonds may be left out.", "In such a compound of Bi, HSE06's gap may be too wide as well as too narrow, and the levels' depths err with it.", "The remaining notes are on the crystal's structure and ground state.", "With spin–orbit coupling a gap in r²SCAN is usually too narrow, so it needn't be nearer the real one than the gap without."], "caution": "Some of these results are doubtful; see the notes after them.", "values": {"host_band_gap_eV": 4.02, "stable_charges": null, "transition_levels": [{"charges": "+1/-1", "above_valence_band_eV": null, "below_conduction_band_eV": null}]}, "structure": {"cell": {"a": 15.236, "b": 5.49, "c": 5.34}, "sites": [["Bi", "8b", 0.1654, 0.2186, 0], ["Si", "4a", 0, 0.3223, 0.4382], ["O", "4a", 0, 0.4777, 0.7036], ["O", "8b", 0.0909, 0.1741, 0.4179], ["O", "8b", 0.2512, 0.4864, 0.2248]], "relaxed_in": "r²SCAN", "starting_structure": "a calculated one from the Materials Project"}, "ground_state": {"method": "r²SCAN", "program": "our DFT code", "energy_above_hull_meV_per_atom": 11, "magnetic_order": "none"}, "notes_on_the_results": {"notes": ["VASP then ran HSE06 on three of the defect's structures and on the perfect cell, with the atoms held. Those are the states that were stable in r²SCAN or might become so, and the hybrid hasn't tested any other charge. The valence-band top is the perfect cell's highest level, moved by r²SCAN's step from its k-point to the true top, and the gap of 4.0 eV is HSE06's by our DFT code. These values leave out spin–orbit coupling, which narrows the ground state's gap by 0.35 eV.", "As the Fermi level rises through the gap, the defect's charge seems to go from +1 to −1. (+1/−1) isn't settled: at a charge of 0, the study in r²SCAN, with self-interaction taken out, traps its electron, and the hybrid binds it less than that study does, and by under 0.6 eV if at all, on a structure from that study. Whatever that state's energy, the charges +1 and −1 cross 3.64 eV above the valence-band top and 0.38 eV below the conduction-band bottom, so the donor level is at least that deep. The charge of −1 may not be stable at all, since the state at a charge of 0 may lie lower.", "Counting from the valence-band top, the study from r²SCAN's energies, in the same gap, has (+1/0) at 3.59 eV; (0/−1) unsettled at 3.70 eV. That study's energy at a charge of 0 isn't plain r²SCAN's, whose self-interaction tends to spread a carrier. The trapped electron's energy is taken from its orbital, as calculated in the same structure without that carrier.", "At a charge of +1, it has 4 Bi at 2.29 to 2.68 Å and 5 O at 2.60 to 2.78 Å, where O had 4 Bi at 2.16 to 2.55 Å and 5 O at 2.67 to 2.81 Å. At a charge of −1, it has 2 Bi at 2.25 to 2.32 Å and 3 O at 2.64 to 2.73 Å, where O had 4 Bi at 2.16 to 2.55 Å and 1 O at 2.67 Å, and lies 1.2 Å off the site.", "With self-interaction taken out, the study in r²SCAN traps an electron 0.43 eV from the conduction-band bottom, at a charge of 0. Methods can differ by half an eV or more on such a carrier, even on one structure.", "These further numbers aren't settled. A state at a charge of 0 isn't counted, since a carrier is bound less than in r²SCAN with its self-interaction taken out. If it is counted, then by HSE06's own states, at +1, 0 and −1, the metastable (+1/0) lies 0.05 eV below the conduction-band bottom.", "The remaining notes are on the crystal's structure and ground state.", "Without spin–orbit coupling, a wide gap in r²SCAN of an oxide of Bi is typically within about 10% of the measured edge of absorption."]}, "run_times": {"this_property": ["Our DFT code, HSE06 single point (16 atoms, 24 k-points): 20 s on 16 vCPUs (AMD EPYC).", "Our DFT code, r²SCAN single point with band energies (16 atoms, 100 k-points, bands at 4 k-points): 19 s on 4 vCPUs (AMD EPYC).", "Our DFT code, r²SCAN DFPT Γ-point phonons, permittivity and Born charges with their ground state (16 atoms, 36 k-points, 36-point k-mesh for the density and further k-points of its own for the field's response): 72 s on 4 vCPUs (AMD EPYC 9R05).", "Our DFT code, r²SCAN DFPT Γ-point phonons with their ground state (16 atoms, 200 k-points): 54 s on 16 vCPUs (AMD EPYC).", "pydefect, finite-size charge corrections, 17 runs: 2 to 5 s each on 4 vCPUs, summing to 56 s.", "Its runs, timed or not, include those on the perfect crystal, and the semilocal search for the defect's structures."]}}